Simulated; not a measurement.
{"formula": "TlCrF4", "space_group": "C2/c", "property": "phonon spectrum", "method": {"name": "harmonic phonons by finite displacements in r²SCAN+U", "program": "The DFT code for the forces and phonopy 4.13 for the interpolation, with our own scripts for the force constants and sums", "known_error": "In our tests of r²SCAN on magnetic insulators, mostly with a U, the highest optical frequency at Γ, without any longitudinal shift, was typically 1% from the measured one and at worst 35% (17 crystals), and the entropy, which lacks the spins' part, up to 22% too low (4)."}, "notes": ["The force constants are from frozen waves at 6 distinct wavevectors, on a superlattice that is at least 10 Å across.", "The LO–TO splitting is from Born charges and ε∞ found by perturbation theory with PBEsol+U, on the crystal as relaxed in PBEsol+U, with a U of 2.8 eV on Cr, so the longitudinal modes and the highest frequency are less sure than the rest.", "The optical frequencies at Γ are without the shift of the longitudinal modes.", "The sums over the modes are given whether or not the crystal survives to each temperature, and leave out anharmonicity, thermal expansion and the spins' part.", "An instability between the calculated wavevectors could be missed, as could a weak one to a uniform strain.", "The Debye temperature is that of a Debye spectrum with the same mean frequency, and can lie far from the usual one, which rests on the sound waves.", "The dispersion's lines are in the reciprocal axes of the conventional cell, and run from Γ up to the wave that doubles the primitive cell. A point with * is interpolated, which is least sure for the lowest branches, and can make a real mode imaginary. At ζ = 0 the longitudinal modes have their shift for that direction.", "Wavevectors q are in the reciprocal axes of the conventional cell.", "The vibrations are calculated without spin–orbit coupling, which can shift them with such heavy atoms.", "The remaining notes are on the crystal's structure and ground state.", "In our tests on five chlorides and bromides, the gap in r²SCAN with a U was up to 1.5 eV too narrow. We have tested no fluoride, whose gap may be several eV too narrow.", "r²SCAN+U can choose the wrong magnetic order, or give one to a crystal that really has none."], "caution": "The crystal's structure or ground state is in some doubt; see the notes after the results.", "structure": {"cell": {"a": 13.883, "b": 5.204, "c": 5.223, "beta": 111.88}, "sites": [["Tl", "4e", 0, 0.2373, 0.25], ["Cr", "4c", 0.25, 0.25, 0], ["F", "8f", 0.1082, 0.3349, 0.8392], ["F", "8f", 0.2199, 0.0582, 0.2773]], "relaxed_in": "r²SCAN+U (U = 1 eV on Cr)", "starting_structure": "a calculated one, made by putting other elements into a structure from the Materials Project or the Crystallography Open Database and relaxing it with the learned potential PET-OMat"}, "values": {"has_imaginary_modes": false, "highest_frequency_cm-1": 654, "optical_frequencies_at_gamma_cm-1": [18, 28, 52, 64, 65, 78, 93, 95, 144, 177, 178, 179, 189, 194, 205, 220, 246, 257, 274, 275, 290, 294, 306, 422, 435, 455, 512, 516, 520, 526, 534, 553, 618], "highest_longitudinal_frequency_at_gamma_cm-1": 642, "frequencies_at_zone_boundary_cm-1": {"q = (1, 0, 0)": [11, 25, 29, 38, 52, 61, 64, 68, 95, 108, 109, 136, 160, 176, 177, 178, 187, 199, 219, 243, 262, 273, 281, 291, 300, 309, 420, 436, 478, 512, 516, 517, 519, 525, 619, 654], "q = (1/2, 1/2, 1/2)": [13, 16, 36, 38, 67, 75, 90, 97, 105, 115, 121, 138, 160, 167, 175, 195, 215, 221, 228, 237, 243, 248, 276, 286, 291, 296, 453, 461, 463, 480, 515, 516, 534, 552, 595, 597], "q = (0, 0, 1/2)": [31, 31, 48, 48, 55, 55, 81, 81, 125, 125, 135, 135, 159, 159, 183, 183, 211, 211, 237, 237, 265, 265, 276, 276, 354, 354, 362, 362, 471, 471, 528, 528, 552, 552, 626, 626], "q = (1, 0, 1/2)": [37, 37, 47, 47, 54, 54, 81, 81, 131, 131, 133, 133, 157, 157, 166, 166, 223, 223, 239, 239, 265, 265, 274, 274, 351, 351, 365, 365, 472, 472, 528, 528, 550, 550, 625, 625], "q = (1/2, 1/2, 0)": [37, 37, 38, 40, 51, 64, 79, 88, 118, 121, 122, 127, 156, 163, 176, 190, 205, 218, 235, 239, 257, 260, 287, 292, 344, 345, 371, 380, 471, 472, 524, 524, 543, 553, 627, 630]}, "dispersion_cm-1": {"(ζ, 0, 0)": {"ζ = 0": [0, 0, 0, 18, 28, 52, 64, 65, 93, 95, 115, 144, 177, 178, 179, 189, 194, 205, 220, 246, 257, 274, 275, 290, 294, 306, 422, 436, 455, 512, 516, 520, 526, 553, 618, 642], "ζ = 1/2*": [10, 20, 23, 31, 45, 52, 63, 65, 93, 100, 114, 140, 168, 178, 179, 186, 188, 202, 219, 244, 260, 273, 279, 290, 297, 308, 421, 436, 465, 512, 516, 520, 522, 541, 618, 648], "ζ = 1": [11, 25, 29, 38, 52, 61, 64, 68, 95, 108, 109, 136, 160, 176, 177, 178, 187, 199, 219, 243, 262, 273, 281, 291, 300, 309, 420, 436, 478, 512, 516, 517, 519, 525, 619, 654]}, "(0, ζ, 0)": {"ζ = 0": [0, 0, 0, 18, 28, 52, 64, 78, 88, 93, 95, 144, 177, 178, 180, 189, 195, 205, 221, 257, 259, 274, 275, 294, 306, 314, 424, 435, 455, 512, 516, 526, 534, 548, 605, 618], "ζ = 1/2*": [36, 37, 39, 43, 51, 64, 70, 94, 116, 118, 127, 128, 152, 167, 173, 194, 201, 219, 234, 240, 256, 261, 284, 295, 343, 347, 369, 382, 464, 483, 523, 524, 530, 562, 624, 632], "ζ = 1": [11, 25, 29, 38, 52, 61, 64, 68, 95, 108, 109, 136, 160, 176, 177, 178, 187, 199, 219, 243, 262, 273, 281, 291, 300, 309, 420, 436, 478, 512, 516, 517, 519, 525, 619, 654]}, "(0, 0, ζ)": {"ζ = 0": [0, 0, 0, 28, 52, 53, 64, 65, 87, 93, 95, 144, 177, 179, 183, 189, 194, 211, 220, 246, 257, 275, 287, 290, 300, 306, 422, 435, 455, 516, 520, 526, 527, 553, 605, 618], "ζ = 1/4*": [19, 32, 38, 41, 50, 62, 80, 84, 93, 107, 109, 152, 163, 167, 173, 182, 201, 217, 220, 251, 267, 273, 274, 286, 316, 320, 401, 408, 464, 487, 523, 524, 548, 557, 611, 625], "ζ = 1/2": [31, 31, 48, 48, 55, 55, 81, 81, 125, 125, 135, 135, 159, 159, 183, 183, 211, 211, 237, 237, 265, 265, 276, 276, 354, 354, 362, 362, 471, 471, 528, 528, 552, 552, 626, 626]}}, "density_of_states": {"bin_width_cm-1": 40, "percent_of_modes": [9, 10, 9, 7, 10, 8, 11, 6, 2, 2, 3, 5, 4, 7, 1, 5, 0]}, "mean_frequency_cm-1": 259, "mean_frequency_by_element_cm-1": {"Tl": 46, "Cr": 338, "F": 293}, "debye_temperature_of_the_mean_frequency_K": 498, "widest_gap_cm-1": 0, "zero_point_energy_meV_per_atom": 48.2, "vibrational_free_energy_meV_per_atom": {"50 K": 47, "100 K": 43, "200 K": 26, "298 K": -1, "600 K": -121, "1000 K": -337}, "vibrational_entropy_J_per_K_mol_atoms": {"50 K": 5.0, "100 K": 11.3, "200 K": 21.7, "298 K": 29.6, "600 K": 45.5, "1000 K": 57.9}, "isochoric_heat_capacity_J_per_K_mol_atoms": {"50 K": 6.4, "100 K": 11.9, "200 K": 18.2, "298 K": 21.1, "600 K": 23.8, "1000 K": 24.5}, "isochoric_specific_heat_at_298_K_J_per_g_K": 0.382, "mean_on_site_force_constant_N_per_m": {"Tl": 34, "Cr": 438, "F": 127}, "rms_displacement_along_one_axis_at_298_K_Å": {"Tl": 0.176, "Cr": 0.082, "F": 0.126}, "rms_displacement_along_one_axis_at_0_K_Å": {"Tl": 0.047, "Cr": 0.039, "F": 0.066}, "rms_displacement_by_axis_at_298_K_Å": {"Tl": {"a": 0.179, "b": 0.146, "c": 0.208}, "Cr": {"a": 0.092, "b": 0.073, "c": 0.077}, "F": {"a": 0.128, "b": 0.12, "c": 0.129}}}, "ground_state": {"method": "r²SCAN+U", "program": "dft", "energy_above_hull_meV_per_atom": 0, "magnetic_order": "antiferromagnetic"}, "notes_on_the_results": {"notes": ["The zone's boundary is listed only where a wave doubles the cell. The softest mode there has 100% of its kinetic energy on Tl, and moves the atoms mostly along c. Tl moves furthest.", "The spectrum has no gap wider than 6 cm⁻¹.", "The forces are those of its calculated antiferromagnetic order at 0 K.", "The remaining notes are on the crystal's structure and ground state.", "In rougher runs, whose k-points may differ, another magnetic order lies only 2.5 meV per Cr above the one that is given, and has a gap in r²SCAN+U that is about 0.3 eV narrower."]}, "run_times": {"this_property": ["r²SCAN+U single point, 91 runs (spin-polarised): from 9 s (12 atoms, 120 k-points) to 77 s (24 atoms, 60 k-points) on 16 vCPUs, summing to 39 min.", "PBEsol+U single point (12 atoms, 60 k-points, spin-polarised): 26 s on 4 vCPUs (Intel Xeon).", "PBEsol+U relaxation, 2 runs (12 atoms, spin-polarised): 8 s (60 k-points, 7 steps) and 14 s (200 k-points, 2 steps) on 16 vCPUs.", "PBEsol+U single point with band energies, 2 runs (12 atoms, 200 k-points, spin-polarised): 14 s (bands at 28 k-points) and 20 s (bands at 150 k-points) on 16 vCPUs (Intel Xeon).", "PBEsol+U DFPT permittivity and Born charges with their ground state (12 atoms, 100 k-points, further k-points of its own for the field's response, spin-polarised): 22 s on 16 vCPUs (AMD EPYC).", "phonopy, phonon spectrum and thermal properties from given force constants (12 atoms): 5 s on 4 vCPUs (AMD EPYC).", "phonopy, phonon density of states from given force constants (12 atoms): 3 s on 4 vCPUs (AMD EPYC).", "phonopy, phonon dispersion from given force constants (12 atoms): 2 s on 4 vCPUs (AMD EPYC).", "Together these used 11 vCPU-hours."]}}